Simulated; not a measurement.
{"formula": "C14H8Cl2", "space_group": "P-1", "property": "relaxed structure and formation energy", "method": {"name": "r²SCAN+rVV10", "program": "dft", "known_error": "On molecular and organic crystals with hydrogen in our tests, none with a Hubbard U, it put 14 formation energies 0.1 eV per atom below their measured enthalpies, and made volumes 5% too small, on average. Its competing phases and elements may have used any of our builds. Put on one zero, their energies agreed within 0.13 meV per atom in nine of ten, but about one magnetic run in fifty ended in another state."}, "notes": ["The hull is built from a list of measured and predicted phases of these elements, in the same method. Most of those were relaxed by a learned potential and then loosely by DFT, which in a few left the potential's cell as it was.", "The formation energy leaves out zero-point energy, which matters with so much hydrogen.", "The cohesive energy is relative to free atoms, and not to free molecules.", "An organic compound can lie far above the hull and still keep, since its bonds change only over high barriers.", "The groups are judged by their atoms' distances, and leave out bonds to metals.", "A label such as C1 counts that element's sites, in the structure's order.", "The formation energy is relative to graphite, H₂ molecules and Cl₂ molecules.", "Our list of phases has no other structure of this formula, so none was compared."], "caution": "Some of these results are doubtful; see the notes after them.", "values": {"formation_energy_eV_per_atom": -0.014, "energy_above_hull_meV_per_atom": 172, "cohesive_energy_eV_per_atom": 5.4, "band_gap_eV": 1.71, "gap_is_direct": false, "least_direct_gap_eV": 1.8, "density_g_per_cm3": 1.64, "volume_Å3_per_atom": 10.41, "magnetic_order": "none", "covalent_groups_of_non_metals_per_formula_unit": {"C14H8Cl2": 1}, "dimensions_of_bonding": 0, "is_polar": false, "nearest_neighbours_Å": {"C–H": 1.08, "C–C": 1.37, "C–Cl": 1.74}, "neighbours": {"C1 and C11": "2 C at 1.40 Å (123° apart) and 1 Cl at 1.74 Å", "C2, C3, C4, C7, C9, C10, C12 and C14": "1 H at 1.08 Å and 2 C at 1.37 to 1.42 Å (C–C–C 120 to 121°)", "C5, C6, C8 and C13": "3 C at 1.40 to 1.44 Å", "H1, H2, H3, H4, H5, H6, H7 and H8": "1 C at 1.08 Å", "Cl1 and Cl2": "1 C at 1.74 Å"}, "lowest_mixture_of_other_formulas": [{"formula": "C", "share_of_atoms": 0.521}, {"formula": "CH4", "space_group": "I-43m", "share_of_atoms": 0.312, "formation_energy_eV_per_atom": -0.258, "structure_is_from": "the Materials Project"}, {"formula": "HCl", "space_group": "Cmc2_1", "share_of_atoms": 0.167, "formation_energy_eV_per_atom": -0.632, "structure_is_from": "the Materials Project"}], "energy_above_that_mixture_meV_per_atom": 172}, "measured": ["Measured at 293 K: a = 3.900 Å, b = 8.763 Å, c = 16.508 Å, α = 105.33°, β = 90.09° and γ = 100.97° (Li et al., CrystEngComm, 2004; COD 7204850). The relaxed volume is 6.3% smaller. In the measured cell, the relaxed fractional coordinates put every atom but H within 0.08 Å of its measured place, and every H within 0.24 Å. A measured place of H is often rough, above all where it was found with X-rays, which hardly see H and put it too near the atom that it is bonded to.", "Measured: volume 11.11 Å³/atom (293 K, diffraction)."], "structure": {"cell": {"a": 3.78, "b": 8.586, "c": 16.255, "alpha": 105.49, "beta": 90.56, "gamma": 100.13}, "sites": [["C", "2i", 0.0341, 0.3473, 0.4473], ["C", "2i", 0.034, 0.7186, 0.0236], ["C", "2i", 0.047, 0.2907, 0.8959], ["C", "2i", 0.0987, 0.8393, 0.1762], ["C", "2i", 0.125, 0.646, 0.4747], ["C", "2i", 0.1609, 0.4875, 0.4201], ["C", "2i", 0.2527, 0.7879, 0.4468], ["C", "2i", 0.2664, 0.8578, 0.0103], ["C", "2i", 0.3225, 0.4806, 0.3411], ["C", "2i", 0.3241, 0.9753, 0.1665], ["C", "2i", 0.3569, 0.872, 0.929], ["C", "2i", 0.4054, 0.7755, 0.3701], ["C", "2i", 0.4155, 0.9904, 0.084], ["C", "2i", 0.4389, 0.6201, 0.3164], ["H", "2i", 0.03, 0.8309, 0.2396], ["H", "2i", 0.0816, 0.3802, 0.0316], ["H", "2i", 0.2276, 0.3977, 0.8876], ["H", "2i", 0.2254, 0.907, 0.4875], ["H", "2i", 0.353, 0.3622, 0.3003], ["H", "2i", 0.4372, 0.0742, 0.2218], ["H", "2i", 0.4401, 0.389, 0.7446], ["H", "2i", 0.5032, 0.8859, 0.3506], ["Cl", "2i", 0.076, 0.1565, 0.3811], ["Cl", "2i", 0.1768, 0.7122, 0.8403]], "relaxed_in": "r²SCAN+rVV10", "before_relaxation": {"source": "a measured one from the Crystallography Open Database", "space_group": "P-1", "cell": {"a": 3.9, "b": 8.763, "c": 16.508, "alpha": 105.33, "beta": 90.09, "gamma": 100.97}, "sites": [["C", "2i", 0.0291, 0.3516, 0.4481], ["C", "2i", 0.0394, 0.7239, 0.0248], ["C", "2i", 0.0431, 0.2833, 0.8962], ["C", "2i", 0.0989, 0.8457, 0.1744], ["C", "2i", 0.1243, 0.6429, 0.4747], ["C", "2i", 0.1539, 0.4883, 0.421], ["C", "2i", 0.2521, 0.7827, 0.4467], ["C", "2i", 0.2704, 0.8605, 0.0109], ["C", "2i", 0.3134, 0.4844, 0.3429], ["C", "2i", 0.3153, 0.9766, 0.164], ["C", "2i", 0.3641, 0.8739, 0.9311], ["C", "2i", 0.3987, 0.7716, 0.3718], ["C", "2i", 0.4108, 0.9918, 0.0825], ["C", "2i", 0.4277, 0.6193, 0.3188], ["H", "2i", 0.0415, 0.8394, 0.2282], ["H", "2i", 0.0564, 0.3616, 0.0209], ["H", "2i", 0.1939, 0.3735, 0.8885], ["H", "2i", 0.2342, 0.8838, 0.4807], ["H", "2i", 0.3389, 0.3856, 0.3077], ["H", "2i", 0.4061, 0.0599, 0.2112], ["H", "2i", 0.4737, 0.3875, 0.7329], ["H", "2i", 0.4809, 0.8646, 0.355], ["Cl", "2i", 0.0641, 0.162, 0.3818], ["Cl", "2i", 0.1892, 0.7123, 0.8429]]}}, "notes_on_the_results": {"notes": ["DFT reaches this structure both by itself and after a learned potential has taken the relaxation's first steps. No distortion of lower symmetry was looked for, except any that an order of spins or orbitals brings, so the crystal may be unstable against one.", "Its volume ends 6% smaller than in the measured structure from which it began. The calculation leaves out thermal and zero-point expansion.", "The strongest bonds, judged by their lengths, form separate C₁₄H₈Cl₂ groups, and the shortest contact between those is H–H at 2.34 Å. Between atoms other than H it is C–Cl at 3.34 Å.", "No moments survive from a start with parallel spins.", "The band gap is indirect, from the zone-boundary point k = (0, 0.5, −0.5) to Γ. The least direct gap lies at the zone-boundary point k = (0, 0.5, −0.5). Here k is in the reciprocal axes of the conventional cell.", "In our tests on crystals of molecules, so narrow a gap in r²SCAN+rVV10 was typically 25 to 40% narrower than HSE06's, which may itself be too narrow."]}, "run_times": {"relaxation_and_ground_state": ["The learned potential PET-MAD, first guess at the structure, which DFT may not use (48 atoms): 35 s on 4 vCPUs (AMD EPYC).", "r²SCAN+rVV10 single point, 2 runs (48 atoms, 24 k-points, spin-polarised): 11 s each on 16 vCPUs (AMD EPYC).", "r²SCAN+rVV10 relaxation, 5 runs (48 atoms): from 10 s (24 k-points, 2 steps) to 31 s (24 k-points, 12 steps) on 16 vCPUs, summing to 81 s.", "r²SCAN+rVV10 single point with band energies, 2 runs (48 atoms, 24 k-points): 11 s (bands at 30 k-points) and 16 s (bands at 68 k-points) on 16 vCPUs (AMD EPYC).", "Together these used 37 vCPU-minutes."]}}